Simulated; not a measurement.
{"formula": "Ba3SrPo4", "space_group": "Cmmm", "property": "relaxed structure and formation energy", "method": {"name": "r²SCAN+rVV10", "program": "our DFT code", "known_error": "On compounds with a large volume per atom in our tests, it missed measured formation enthalpies by 0.06 eV per atom and volumes by 1.7% on average."}, "notes": ["A learned potential took the relaxation's first steps, and DFT finished it. No distortion of lower symmetry was looked for, except any that an order of spins or orbitals brings, so the crystal may be unstable against one.", "The values with spin–orbit coupling rest on a further run, with no atom moved. All the others leave it out. In our tests on six compounds, our DFT code and VASP differed by 0.01 eV per atom on average in the coupling's effect on the formation energy.", "The hull is built from a list of measured and predicted phases of these elements, in the same method. Most of those were relaxed by a learned potential and then loosely by DFT, which in a few left the potential's cell as it was.", "Without spin–orbit coupling, which lowers free atoms of Tl, Pb, Bi and Po, the cohesive energy is too high.", "The density takes Po's mass number as 209.", "A label such as Ba1 counts that element's sites, in the structure's order.", "Our list of phases has no other structure of this formula, so none was compared.", "Nearly all the compounds of Po from which the hull is built are copies of like elements' compounds, so a missing competing phase is likelier than usual.", "Polonium has no stable isotope, so this crystal is radioactive.", "Without spin–orbit coupling, the gap in r²SCAN+rVV10 of a compound of Pb, Bi or Po can be far wider than the real one, as it is in PbTe and Bi₂Te₃.", "With spin–orbit coupling a gap in r²SCAN+rVV10 is usually too narrow, so it needn't be nearer the real one than the gap without."], "structure": {"cell": {"a": 9.995, "b": 14.135, "c": 4.997}, "sites": [["Ba", "2a", 0, 0, 0], ["Ba", "4f", 0.25, 0.25, 0.5], ["Sr", "2b", 0.5, 0, 0], ["Po", "4h", 0.2582, 0, 0.5], ["Po", "4i", 0, 0.2541, 0]], "relaxed_in": "r²SCAN+rVV10", "before_relaxation": {"source": "a guess, made by putting other elements into another crystal's structure, with its cell estimated from like compounds, by learned potentials and a fit to DFT's volumes", "space_group": "Cmmm", "cell": {"a": 10.03, "b": 14.185, "c": 5.014}, "sites": [["Ba", "2a", 0, 0, 0], ["Ba", "4f", 0.25, 0.25, 0.5], ["Sr", "2b", 0.5, 0, 0], ["Po", "4h", 0.2595, 0, 0.5], ["Po", "4i", 0, 0.2547, 0]]}}, "values": {"formation_energy_eV_per_atom": -1.832, "energy_above_hull_meV_per_atom": 8, "cohesive_energy_eV_per_atom": 4.13, "band_gap_eV": 1.75, "gap_is_direct": true, "least_direct_gap_eV": 1.75, "density_g_per_cm3": 6.28, "volume_Å3_per_atom": 44.13, "magnetic_order": "none", "formation_energy_with_spin_orbit_eV_per_atom": -1.729, "band_gap_with_spin_orbit_eV": 1.02, "least_direct_gap_with_spin_orbit_eV": 1.02, "dimensions_of_bonding": 3, "is_polar": false, "nearest_neighbours_Å": {"Sr–Po": 3.48, "Ba–Po": 3.53}, "neighbours": {"Ba1": "6 Po at 3.59 Å [octahedron]", "Ba2": "6 Po at 3.53 Å [octahedron]", "Sr": "6 Po at 3.48 Å [octahedron]", "Po1": "2 Sr at 3.48 Å and 4 Ba (2 at 3.53 and 2 at 3.59 Å)", "Po2": "1 Sr at 3.48 Å and 5 Ba (4 at 3.53 and 1 at 3.59 Å)"}, "lowest_mixture_of_other_formulas": [{"formula": "BaPo", "space_group": "Fm-3m", "share_of_atoms": 0.75, "formation_energy_eV_per_atom": -1.865, "structure_is_by_analogy": true}, {"formula": "SrPo", "space_group": "Fm-3m", "share_of_atoms": 0.25, "formation_energy_eV_per_atom": -1.764}], "energy_above_that_mixture_meV_per_atom": 8}, "notes_on_the_results": {"notes": ["The formation energy is relative to bcc Ba, fcc Sr (ferromagnetic in r²SCAN+rVV10, unlike the real metal; the moments lower that metal by about 8 meV per Sr atom) and simple cubic Po.", "The relaxed crystal is itself among the listed phases, one built by analogy with a form of Ba₃SrTe₄.", "No moments survive from a start with parallel spins.", "The band gap is direct, at Γ. The conduction bands are as low at the zone-boundary point k = (0, 1, 0.5), to within 0.01 eV. Here k is in the reciprocal axes of the conventional cell."]}, "run_times": {"relaxation_and_ground_state": ["The learned potential PET-MAD, first guess at the structure, which DFT may not use (8 atoms): 10 s on 4 vCPUs (Intel Xeon).", "Our DFT code, r²SCAN+rVV10 single point, 2 runs (8 atoms): 29 s (16 k-points) and 70 s (32 k-points, spin-polarised) on 4 vCPUs (Intel Xeon).", "Our DFT code, r²SCAN+rVV10 relaxation (8 atoms, 32 k-points, 4 steps): 68 s on 4 vCPUs (Intel Xeon).", "Our DFT code, r²SCAN+rVV10 relaxation (8 atoms, 120 k-points, 3 steps): 38 s on 16 vCPUs (Intel Xeon).", "Our DFT code, r²SCAN+rVV10 single point with band energies, 2 runs (8 atoms, 32 k-points): 30 s (bands at 18 k-points) and 60 s (bands at 45 k-points) on 4 vCPUs (Intel Xeon).", "Our DFT code, r²SCAN+rVV10+SOC single point with band energies, 2 runs (8 atoms, 16 k-points): 60 s (bands at 10 k-points) and 8.1 min (with a search for the band edges over many further k-points) on 16 vCPUs (Intel Xeon).", "Together these used 2.9 vCPU-hours."]}}